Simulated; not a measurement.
{"formula": "Ir2ZnGe", "space_group": "P4/mmm", "property": "orbital make-up of the electronic states", "method": {"name": "r²SCAN, with Löwdin's projections of the states", "program": "our DFT code", "known_error": "In our tests on 61 crystals, our DFT code and VASP agreed within 0.05 eV on a centre and 1 point on a share nine times in ten, but another choice of orbitals often changes a share by 10 to 60% of itself, and typically moves a centre by 0.1 eV, or by 0.3 for an early metal's d and 0.7 for a metal's p."}, "notes": ["Our DFT code projects the states on free atoms' orbitals, made orthogonal by Löwdin's method, and our own script averages over energy, so counts and shares are approximate.", "A shell's centre is the mean energy of the middle 80% of its filled states, over all its element's atoms, and its marks are the means around their 10% and 90% points. Its count includes its share of the bonds, so a formally empty shell has one too.", "In our tests against measurement (in arXiv:1505.05245 and arXiv:2007.11150), r²SCAN put the d states of Zn and Cd 1.6 to 3.2 eV too high.", "Energies are from the Fermi level, and states are counted down to −12 eV, or −17 for Zn 3d, Ge 4s and Ge 4p. A shell may have gaps between its marks, so its centre is a mean and needn't be a level. Weight in a distant band can pull a mark far out, and the centre too.", "Densities of states are of both spins, and are converged to about 5%, except beside narrow peaks and in dips. Those at the Fermi level are averaged over about 0.1 eV, so beside a steep edge they take in its tail.", "The rest of the states lies in shells that aren't named, such as most elements' outer s, or in no orbital, as between the atoms. Most metals' empty p shells aren't projected on, so their neighbours' counts and shares take in part of that weight.", "These states are calculated without spin–orbit coupling, which would split Ir 5d."], "structure": {"cell": {"a": 3.021, "c": 6.068}, "sites": [["Ir", "2g", 0, 0, 0.2571], ["Zn", "1c", 0.5, 0.5, 0], ["Ge", "1d", 0.5, 0.5, 0.5]], "relaxed_in": "r²SCAN", "starting_structure": "a calculated one from the Alexandria database"}, "values": {"filled_shells": {"Ir 5d": {"electrons_per_atom": 8.2, "centre_eV": -3.67, "lower_mark_eV": -6.9, "upper_mark_eV": -1.7}, "Zn 3d": {"electrons_per_atom": 10.0, "centre_eV": -7.79, "lower_mark_eV": -8.2, "upper_mark_eV": -6.6}, "Ge 4s": {"electrons_per_atom": 1.4, "centre_eV": -10.64, "lower_mark_eV": -13.2, "upper_mark_eV": -3.7}, "Ge 4p": {"electrons_per_atom": 2.7, "centre_eV": -6.03, "lower_mark_eV": -9.9, "upper_mark_eV": -2.5}}, "states_at_the_fermi_level_per_eV_per_atom": 0.33, "mean_states_per_eV_per_atom_in_ranges_from_the_fermi_level": {"−1.5 to 0 eV": 0.24, "−0.3 to 0 eV": 0.19, "0 to 0.3 eV": 0.53, "0 to 1.5 eV": 0.53}, "shares_at_the_fermi_level_percent": {"Ir 5d": 73, "Ge 4p": 9, "Ge 4s": 8, "the rest": 10}, "states_at_the_fermi_level_per_eV_per_atom_of_its_element": {"Ir 5d": 0.48, "Zn 3d": 0.005, "Ge 4s": 0.099, "Ge 4p": 0.12}}, "ground_state": {"method": "r²SCAN", "program": "our DFT code", "energy_above_hull_meV_per_atom": 114, "magnetic_order": "none"}, "notes_on_the_results": {"notes": ["Within 1.5 eV of the Fermi level the density of states, per eV and atom and averaged over about 0.1 eV, is highest (0.87) at +0.35 eV. It stays above half of that from +0.08 to +1.08 eV. Within 1.5 eV of the Fermi level it is lowest (0.17) at −0.20 eV.", "The remaining notes are on the crystal's structure and ground state.", "Another structure of this formula, one built by analogy with a form of Rh₂ZnGe, in space group Fm-3m, lies 19 meV per atom below the crystal."]}, "run_times": {"this_property": ["Our DFT code, r²SCAN single point with density of states (4 atoms, 864 k-points, 5,324-point k-mesh for the density of states): 32 s on 4 vCPUs (Intel Xeon)."]}}